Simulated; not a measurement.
{"formula": "TiTaVO6", "space_group": "P4_2nm", "property": "phonon spectrum", "method": {"name": "harmonic phonons by finite displacements in r²SCAN+U", "program": "The DFT code for the forces and phonopy 4.13 for the interpolation, with our own scripts for the force constants and sums", "known_error": "In our tests of r²SCAN on magnetic insulators, mostly with a U, the highest optical frequency at Γ, without any longitudinal shift, was typically 1% from the measured one and at worst 35% (17 crystals), and the entropy, which lacks the spins' part, up to 22% too low (4)."}, "notes": ["The force constants are from frozen waves at 8 distinct wavevectors, on a superlattice that is at least 9 Å across.", "Its magnetic state has less symmetry than its space group, as has any distortion that comes with it, which can split modes, and where it makes two kinds of one named point, the softer is listed.", "The LO–TO splitting is from Born charges and ε∞ found by perturbation theory with PBEsol+U, on the crystal as relaxed in PBEsol+U, with a U of 2.4 eV on V, so the longitudinal modes and the highest frequency are less sure than the rest.", "On a superlattice under 10 Å across the displacements may be off by 5% or more, since it has few of the long waves on which they rest.", "The sums over the modes are given whether or not the crystal survives to each temperature, and leave out anharmonicity, thermal expansion and the spins' part.", "An instability between the calculated wavevectors could be missed, as could a weak one to a uniform strain.", "The Debye temperature is that of a Debye spectrum with the same mean frequency, and can lie far from the usual one, which rests on the sound waves.", "The dispersion's lines are in the reciprocal axes of the conventional cell, and run from Γ up to the wave that doubles the primitive cell. A point with * is interpolated, which is least sure for the lowest branches, and can make a real mode imaginary. At ζ = 0 the longitudinal modes have their shift for that direction. On a superlattice under 10 Å across, a low mode with * can be off by half or more, as one was in our test of HfVGe. The moments make some equivalent directions unlike. Each line is only one of those, and its indices don't say which.", "The values leave out spin–orbit coupling.", "The remaining notes are on the crystal's structure and ground state.", "In our tests on oxides, the gap in r²SCAN with a U missed measured ones by 0.5 eV on average, and was about as often too wide as too narrow.", "r²SCAN+U can choose the wrong magnetic order, or give one to a crystal that really has none."], "values": {"has_imaginary_modes": false, "highest_frequency_cm-1": 843, "optical_frequencies_at_gamma_cm-1": [45, 46, 138, 140, 142, 145, 164, 164, 209, 209, 222, 232, 239, 262, 262, 271, 288, 289, 311, 311, 322, 336, 336, 346, 347, 347, 352, 377, 391, 391, 391, 429, 430, 444, 444, 471, 471, 504, 518, 518, 520, 550, 568, 568, 610, 625, 671, 685, 695, 806, 843], "frequencies_at_zone_boundary_cm-1": {"Z": [34, 34, 48, 48, 110, 110, 137, 137, 147, 147, 168, 168, 236, 236, 243, 243, 260, 260, 301, 301, 304, 304, 311, 311, 327, 327, 335, 335, 377, 377, 404, 404, 417, 417, 441, 441, 462, 462, 476, 476, 506, 506, 541, 541, 572, 572, 618, 618, 664, 664, 708, 708, 827, 827], "M": [40, 40, 73, 73, 108, 108, 108, 108, 159, 159, 212, 212, 250, 250, 266, 266, 268, 268, 289, 289, 303, 303, 312, 312, 322, 322, 352, 352, 355, 355, 370, 370, 376, 376, 432, 432, 459, 459, 473, 473, 479, 479, 487, 487, 533, 533, 574, 574, 690, 690, 757, 757, 812, 812], "A": [50, 50, 74, 74, 119, 119, 148, 152, 155, 155, 222, 222, 239, 239, 249, 249, 258, 258, 268, 269, 295, 295, 300, 302, 323, 324, 375, 375, 377, 377, 382, 384, 386, 393, 426, 427, 442, 442, 467, 467, 485, 490, 502, 503, 506, 506, 579, 579, 686, 689, 763, 763, 805, 810], "X": [61, 62, 113, 113, 124, 124, 165, 165, 187, 187, 198, 198, 219, 219, 255, 255, 261, 261, 271, 271, 298, 298, 311, 311, 341, 342, 346, 347, 374, 375, 394, 394, 400, 400, 429, 429, 445, 445, 487, 487, 521, 521, 550, 550, 568, 568, 597, 597, 670, 671, 738, 738, 823, 823], "R": [74, 74, 116, 116, 130, 130, 173, 173, 188, 188, 200, 200, 221, 221, 241, 241, 254, 254, 268, 268, 287, 287, 310, 310, 321, 321, 366, 366, 375, 375, 386, 386, 421, 421, 432, 432, 454, 454, 482, 482, 520, 520, 548, 548, 566, 566, 597, 597, 664, 664, 751, 751, 813, 813]}, "dispersion_cm-1": {"(ζ, 0, 0)": {"ζ = 0": [0, 0, 0, 45, 46, 138, 140, 142, 145, 164, 171, 209, 222, 232, 236, 239, 262, 271, 288, 289, 311, 311, 322, 331, 336, 346, 347, 347, 352, 377, 378, 391, 391, 409, 429, 430, 444, 446, 471, 480, 505, 518, 520, 550, 558, 568, 610, 625, 671, 685, 695, 763, 806, 843], "ζ = 1/4*": [55, 58, 67, 96, 104, 117, 139, 159, 170, 174, 191, 209, 224, 228, 241, 246, 261, 276, 288, 294, 305, 309, 317, 320, 326, 328, 332, 347, 363, 375, 382, 404, 408, 416, 419, 420, 442, 445, 481, 486, 516, 520, 522, 541, 563, 577, 606, 614, 675, 677, 701, 765, 808, 837], "ζ = 1/2": [61, 62, 113, 113, 124, 124, 165, 165, 187, 187, 198, 198, 219, 219, 255, 255, 261, 261, 271, 271, 298, 298, 311, 311, 341, 342, 346, 347, 374, 375, 394, 394, 400, 400, 429, 429, 445, 445, 487, 487, 521, 521, 550, 550, 568, 568, 597, 597, 670, 671, 738, 738, 823, 823]}, "(ζ, ζ, 0)": {"ζ = 0": [0, 0, 0, 45, 46, 138, 140, 142, 145, 164, 171, 209, 222, 232, 236, 239, 262, 271, 288, 289, 311, 311, 322, 331, 336, 346, 347, 347, 352, 377, 378, 391, 391, 409, 429, 430, 444, 446, 471, 480, 505, 518, 520, 550, 558, 568, 610, 625, 671, 685, 695, 763, 806, 843], "ζ = 1/4*": [45, 62, 78, 78, 112, 126, 148, 163, 171, 188, 195, 210, 220, 234, 236, 262, 266, 277, 278, 289, 292, 295, 304, 314, 332, 333, 342, 345, 366, 380, 381, 394, 396, 406, 416, 424, 437, 463, 479, 484, 503, 508, 524, 530, 568, 573, 576, 585, 667, 695, 718, 772, 814, 830], "ζ = 1/2": [40, 40, 73, 73, 108, 108, 108, 108, 159, 159, 212, 212, 250, 250, 266, 266, 268, 268, 289, 289, 303, 303, 312, 312, 322, 322, 352, 352, 355, 355, 370, 370, 376, 376, 432, 432, 459, 459, 473, 473, 479, 479, 487, 487, 533, 533, 574, 574, 690, 690, 757, 757, 812, 812]}, "(0, 0, ζ)": {"ζ = 0": [0, 0, 0, 45, 46, 138, 140, 142, 145, 164, 164, 209, 209, 222, 232, 262, 262, 271, 288, 289, 294, 311, 311, 336, 336, 346, 347, 347, 352, 374, 391, 391, 391, 429, 430, 443, 444, 471, 471, 504, 518, 518, 520, 550, 568, 568, 610, 625, 652, 671, 695, 707, 806, 843], "ζ = 1/4*": [19, 20, 49, 49, 76, 121, 123, 150, 151, 156, 157, 194, 224, 225, 250, 260, 260, 264, 274, 296, 296, 311, 311, 333, 333, 334, 341, 341, 360, 379, 398, 398, 402, 427, 439, 442, 442, 473, 473, 488, 512, 512, 531, 547, 570, 570, 613, 623, 658, 668, 702, 707, 813, 839], "ζ = 1/2": [34, 34, 48, 48, 110, 110, 137, 137, 147, 147, 168, 168, 236, 236, 243, 243, 260, 260, 301, 301, 304, 304, 311, 311, 327, 327, 335, 335, 377, 377, 404, 404, 417, 417, 441, 441, 462, 462, 476, 476, 506, 506, 541, 541, 572, 572, 618, 618, 664, 664, 708, 708, 827, 827]}}, "density_of_states": {"bin_width_cm-1": 50, "percent_of_modes": [1, 5, 7, 7, 9, 11, 12, 9, 9, 7, 7, 5, 1, 4, 2, 2, 4]}, "mean_frequency_cm-1": 372, "mean_frequency_by_element_cm-1": {"Ti": 282, "Ta": 153, "V": 286, "O": 439}, "debye_temperature_of_the_mean_frequency_K": 715, "widest_gap_cm-1": 32, "branch_groups": [{"branches": 48, "range_cm-1": [0, 625], "kinetic_energy_percent": {"O": 63, "Ta": 12, "V": 12, "Ti": 12}}, {"branches": 4, "range_cm-1": [652, 773], "kinetic_energy_percent": {"O": 94}}, {"branches": 2, "range_cm-1": [805, 843], "kinetic_energy_percent": {"O": 96}}], "zero_point_energy_meV_per_atom": 69.3, "vibrational_free_energy_meV_per_atom": {"50 K": 69, "100 K": 68, "200 K": 60, "298 K": 45, "600 K": -37, "1000 K": -200}, "vibrational_entropy_J_per_K_mol_atoms": {"50 K": 1.1, "100 K": 4.0, "200 K": 11.4, "298 K": 18.1, "600 K": 32.9, "1000 K": 45.0}, "isochoric_heat_capacity_J_per_K_mol_atoms": {"50 K": 2.3, "100 K": 6.8, "200 K": 14.6, "298 K": 18.8, "600 K": 23.0, "1000 K": 24.2}, "isochoric_specific_heat_at_298_K_J_per_g_K": 0.45, "mean_on_site_force_constant_N_per_m": {"Ti": 280, "Ta": 406, "V": 286, "O": 212}, "rms_displacement_along_one_axis_at_298_K_Å": {"Ti": 0.08, "Ta": 0.07, "V": 0.061, "O": 0.077}, "rms_displacement_along_one_axis_at_0_K_Å": {"Ti": 0.042, "Ta": 0.03, "V": 0.037, "O": 0.055}, "rms_displacement_by_axis_at_298_K_Å": {"Ti": {"c": 0.071, "perpendicular to c": 0.084}, "Ta": {"c": 0.064, "perpendicular to c": 0.073}, "V": {"c": 0.055, "perpendicular to c": 0.063}, "O": {"c": 0.074, "perpendicular to c": 0.078}}}, "structure": {"cell": {"a": 4.651, "c": 9.048}, "sites": [["Ti", "2a", 0, 0, 0], ["Ta", "2a", 0, 0, 0.3377], ["V", "2a", 0, 0, 0.6693], ["O", "4c", 0.1946, 0.1946, 0.1686], ["O", "4c", 0.1976, 0.1976, 0.84], ["O", "4c", 0.2012, 0.2012, 0.4989]], "relaxed_in": "r²SCAN+U (U = 1.4 eV on Ti and 1 eV on V)", "starting_structure": "a calculated one from the Alexandria database"}, "ground_state": {"method": "r²SCAN+U", "program": "dft", "energy_above_hull_meV_per_atom": 4, "magnetic_order": "antiferromagnetic"}, "notes_on_the_results": {"notes": ["The optical frequencies at Γ are without the shift of the longitudinal modes, which takes none above the highest.", "The zone's boundary is listed only where a wave doubles the cell. The softest mode there has 50% of its kinetic energy on Ta, 33% on O and 11% on V, and moves the atoms mostly perpendicular to c. O moves furthest.", "The forces are those of its calculated antiferromagnetic order at 0 K."]}, "run_times": {"this_property": ["r²SCAN+U single point, 244 runs (spin-polarised): from 40 s (36 atoms, 64 k-points) to 3.3 min (72 atoms, 32 k-points) on 16 vCPUs, summing to 6.6 h.", "PBEsol+U single point, 2 runs (36 atoms, 24 k-points, spin-polarised): 24 to 29 s each on 4 vCPUs (AMD EPYC).", "PBEsol+U single point (36 atoms, 108 k-points, spin-polarised): 50 s on 16 vCPUs (AMD EPYC).", "PBEsol+U search for the lowest filling of the orbitals (36 atoms, 8 k-points, spin-polarised, light settings): 3.3 min on 4 vCPUs (AMD EPYC).", "PBEsol+U relaxation (36 atoms, 24 k-points, spin-polarised, 7 steps): 21 s on 16 vCPUs (AMD EPYC).", "PBEsol+U single point with band energies, 3 runs (36 atoms, 108 k-points, spin-polarised): from 52 s (bands at 27 k-points) to 67 s (bands at 67 k-points) on 16 vCPUs (AMD EPYC), summing to 3.0 min.", "PBEsol+U DFPT permittivity and Born charges with their ground state (36 atoms, 72 k-points, further k-points of its own for the field's response, spin-polarised): 3.1 min on 16 vCPUs (AMD EPYC).", "phonopy, phonon spectrum and thermal properties from given force constants (18 atoms): 4 s on 4 vCPUs (AMD EPYC).", "phonopy, phonon density of states from given force constants (18 atoms): 3 s on 4 vCPUs (AMD EPYC).", "phonopy, phonon dispersion from given force constants (18 atoms): 1 s on 4 vCPUs (AMD EPYC).", "Together these used 108 vCPU-hours."]}}